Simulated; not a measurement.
{"formula": "TaW8Mo3", "space_group": "C2/m", "property": "surface energy and work function", "of": {"face": "(2 0 -1)", "terminations": ["Mo, with Ta at 0.39 Å beneath it as cut", "W, with W at 0.39 Å, W at 0.80 Å, W at 1.18 Å, Mo at 1.56 Å and W at 1.94 Å beneath it as cut"]}, "method": {"name": "r²SCAN on a slab", "program": "dft", "known_error": "In our r²SCAN tests, work functions were 0.2 eV too low on average and up to 0.7 (37 faces of 16 crystals), and five elements' mean surface energies within 21% of measurement; compounds' are untested."}, "notes": ["The surface stress is rough: in our test on one face of a metal, it went from 0.8 to 1.9 N/m with the mesh and the thickness.", "The cut breaks 31.8 W–Mo (2.74 to 3.18 Å), 17.1 W–W (2.74 to 3.22 Å), 12.2 Ta–W (2.76 to 3.16 Å) and 2.4 Mo–Mo (2.74 Å) bonds per nm², for the two new faces together.", "The slab's two sides differ, so its energy and stress are their means, and any pair of numbers is in the order of the terminations.", "The slab is bare and stoichiometric. A learned potential (PET-OMat) chose its cut and starting positions, from which r²SCAN relaxed it, with its middle held. A reconstruction may have been missed, and no other thickness was tried.", "The values leave out spin–orbit coupling."], "structure": {"cell": {"a": 9.526, "b": 4.487, "c": 9.526, "beta": 109.47}, "sites": [["Ta", "2a", 0, 0, 0], ["W", "4i", 0.0829, 0, 0.7476], ["W", "4i", 0.1667, 0, 0.5009], ["W", "4i", 0.2513, 0, 0.2525], ["W", "4i", 0.3313, 0, 0.0002], ["Mo", "2d", 0, 0.5, 0.5], ["Mo", "4i", 0.4163, 0, 0.7489]], "relaxed_in": "r²SCAN", "starting_structure": "a calculated one from the Alexandria database", "slab": {"atoms": 36, "thickness_A": 14.1, "surface_cell": {"a": 4.49, "b": 9.39, "gamma": 76.2}}}, "values": {"mean_surface_energy_J_per_m2": 3.93, "work_function_eV": [3.94, 4.15], "mean_tensile_surface_stress_averaged_over_directions_N_per_m": 3.1, "outer_atoms_move_out_from_slab_middle_A": [{"Mo": -0.22}, {"W": -0.21}]}, "ground_state": {"method": "r²SCAN", "program": "dft", "energy_above_hull_meV_per_atom": 21, "magnetic_order": "none"}, "notes_on_the_results": {"notes": ["Another cut of this face gives 3.95 J/m², as the mean of its two sides.", "Another cut of this face gives 3.95 J/m²."]}, "run_times": {"this_property": ["The learned potential PET-OMat, first guess at the structure, which DFT may not use (12 atoms): 13 s on 4 vCPUs (Intel Xeon).", "The learned potential PET-OMat, screening and relaxations of candidate slabs, 3 runs (at most 112 atoms): from 59 s (1 face) to 3.1 min (17 faces) on 16 vCPUs (AMD EPYC), summing to 5.5 min.", "r²SCAN relaxation in a fixed cell, 2 runs (24 atoms, 81 k-points, cell with vacuum, 6 steps): 43 to 80 s each on 16 vCPUs.", "r²SCAN relaxation in a fixed cell (36 atoms, 36 k-points, cell with vacuum, 7 steps): 7 s on one H100 GPU.", "r²SCAN single point, 5 runs: from 38 s (12 atoms, 1,352 k-points) to 93 s (36 atoms, 78 k-points, cell with vacuum) on 16 vCPUs, summing to 6.0 min.", "r²SCAN relaxation in a fixed cell, 4 runs (cell with vacuum): from 81 s (36 atoms, 36 k-points, 8 steps) to 12 min (72 atoms, 20 k-points, 12 steps) on 16 vCPUs, summing to 28 min.", "r²SCAN single point, 8 runs: from 46 s (24 atoms, 546 k-points) to 8.7 min (72 atoms, 42 k-points, cell with vacuum) on 16 vCPUs, summing to 23 min.", "Together these used 17 vCPU-hours and 7 s of an H100.", "These runs were for 7 cuts of its faces together."]}}